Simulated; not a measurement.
{"formula": "La6ZnGe2S14", "space_group": "P3", "property": "piezoelectric response", "method": {"name": "r²SCAN, from the Berry phases and stresses of strained cells, the Born charges and the vibrations at Γ, at 0 K", "program": "dft", "known_error": "In our tests of r²SCAN on three crystals like wurtzite, d₃₃ was 2 to 20% from the measured one, and a soft crystal's coefficients, or those whose electrons' and atoms' parts largely cancel, can be much further off."}, "notes": ["The coefficients are the independent ones of one domain, in Voigt's notation, with x along a and y in the plane of a and b. e is for a held strain, and d for a free crystal. Both change sign in the inverted crystal.", "The remaining notes are on the crystal's structure and ground state.", "The gap in r²SCAN is typically 20 to 30% too narrow, by our tests."], "values": {"largest_longitudinal_e_C_per_m2": 0.95, "largest_longitudinal_d_pC_per_N": 17.4, "largest_shear_d_pC_per_N": 21.2, "size_of_hydrostatic_d_pC_per_N": 2.3, "largest_longitudinal_g_mV_m_per_N": 60.5, "largest_thickness_coupling_k2_percent": 3.4, "largest_shear_thickness_coupling_k2_percent": 4.9, "largest_clamped_film_e31f_C_per_m2": 0.75, "largest_harvesting_figure_GPa": 2.1, "e_C_per_m2": {"e11": 0.1, "e14": 0.01, "e15": 0.14, "e22": 0.1, "e31": 0.29, "e33": -0.95}, "d_pC_per_N": {"d11": 1.7, "d14": 0.5, "d15": 3.5, "d22": 1.6, "d31": 7.6, "d33": -17.4}, "elastic_constants_GPa": {"C11": 101, "C12": 44.1, "C13": 46.7, "C33": 95.0, "C44": 36.7, "C14": -3.4, "C15": 2.1}}, "structure": {"cell": {"a": 10.365, "c": 5.853}, "sites": [["La", "3d", 0.125, 0.3547, 0], ["La", "3d", 0.357, 0.2301, 0.4952], ["Zn", "1a", 0, 0, 0.7433], ["Ge", "1b", "1/3", "2/3", 0.4188], ["Ge", "1c", "2/3", "1/3", 0.91], ["S", "1b", "1/3", "2/3", 0.7905], ["S", "1c", "2/3", "1/3", 0.2827], ["S", "3d", 0.0868, 0.2418, 0.5277], ["S", "3d", 0.1082, 0.5868, 0.2696], ["S", "3d", 0.2442, 0.159, 1.0015], ["S", "3d", 0.522, 0.1077, 0.7632]], "relaxed_in": "r²SCAN", "starting_structure": "a guess, made by putting other elements into another crystal's structure, and relaxing or resizing it with learned potentials"}, "ground_state": {"method": "r²SCAN", "program": "dft", "energy_above_hull_meV_per_atom": 0, "magnetic_order": "none"}, "notes_on_the_results": {"notes": ["The longitudinal e is largest in size along c, at −0.95 C/m². Of that, −0.16 comes from the electrons with the atoms held, and −0.79 from the atoms' shifts, to which the vibration at 136 cm⁻¹ (52% La and 42% S, by kinetic energy) gives −0.42.", "A plate's most nearly longitudinal thickness vibration has a coupling k² of up to 3.4%, with the plate's normal along c. Along it, the static permittivity with the cell held is 30.2, and the stiffness against stretching is 95 GPa. A shear thickness vibration's k² is up to 4.9%, with the normal along (x, y, z) = (−0.12, 0.59, 0.80). Its motion is along (x, y, z) = (−0.19, 0.73, −0.66), with an e of 0.56 C/m² in size and a stiffness at zero field of 27.1 GPa. The static permittivity along that normal is 25.1.", "In a film that its substrate holds in the plane, the transverse coefficient e₃₁,f, which is the charge on its faces for a stretch in the plane, is up to 0.75 C/m² in size, with the film's normal along c. With that normal, e₃₁,f is +0.75 C/m² for any stretch in the plane. Of the +0.75, +0.14 comes from the electrons with the atoms held, and +0.61 from the atoms' shifts, to which the vibration at 52 cm⁻¹ (84% La and 16% S, by kinetic energy) gives +0.33. The harvesting figure e₃₁,f²/ε is up to 2.1 GPa, with the normal along (x, y, z) = (−0.04, 0.00, 1.00), where the film's relative permittivity is 31.2.", "In size, the largest longitudinal d is 17.4 pC/N, along c. The largest voltage coefficient g of a plate with electrodes on its faces, which is d over the free crystal's permittivity, both along its normal, is 60.5 mV m/N, along c. The largest shear coefficient of any cut is 21.2 pC/N in size, with the field along (x, y, z) = (−0.41, −0.41, 0.82), and the shear in a plane that contains the field. The hydrostatic coefficient, which is the polarisation that an equal pressure on all sides gives, is 2.3 pC/N in size. For a field along the polar axis, in whichever sense gives the larger result, the least of the three principal strain coefficients is −7.6 pC/N."]}, "run_times": {"this_property": ["r²SCAN DFPT Γ-point phonons, permittivity and Born charges with their ground state (23 atoms, 36 k-points, further k-points of its own for the field's response): 3.3 min on 16 vCPUs (Intel Xeon).", "r²SCAN DFPT Γ-point phonons with their ground state (23 atoms, 144 k-points): 10 min on 16 vCPUs (Intel Xeon).", "r²SCAN single point with Berry-phase polarisation (23 atoms, 45 k-points): 63 s on 4 vCPUs (Intel Xeon).", "r²SCAN single point with Berry-phase polarisation, 4 runs (23 atoms, 45 k-points): 12 to 28 s each on 16 vCPUs, summing to 79 s.", "Together these used 4.0 vCPU-hours."]}}